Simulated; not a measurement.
{"formula": "Sr8Pd2In", "space_group": "C2/m", "property": "relaxed structure and formation energy", "method": {"name": "r²SCAN", "program": "dft", "known_error": "On alloys and other crystals with few anions or none in our tests, it missed measured formation enthalpies by 0.05 eV per atom and volumes by 1.5% on average. Its competing phases and elements may have used any of our builds. Put on one zero, their energies agreed within 0.13 meV per atom in nine of ten, but about one magnetic run in fifty ended in another state."}, "notes": ["A learned potential took the relaxation's first steps, and DFT finished it. No distortion of lower symmetry was looked for, except any that an order of spins or orbitals brings, so the crystal may be unstable against one.", "The hull is built from a list of measured and predicted phases of these elements, in the same method. Most of those were relaxed by a learned potential and then loosely by DFT, which in a few left the potential's cell as it was.", "In our tests the cohesive energies of 22 transition metals missed by 0.4 eV per atom on average, and a compound carries its elements' errors in proportion.", "The states at the Fermi level are averaged over about 0.1 eV.", "A label such as Sr1 counts that element's sites, in the structure's order.", "The formation energy is relative to fcc Sr (ferromagnetic in r²SCAN, unlike the real metal; the moments lower that metal by about 8 meV per Sr atom), fcc Pd (ferromagnetic in r²SCAN, unlike the real metal; the moments lower that metal by about 10 meV per Pd atom) and tetragonal In.", "Our list of phases has no other structure of this formula, so none was compared."], "structure": {"cell": {"a": 9.875, "b": 14.444, "c": 6.141, "beta": 103.46}, "sites": [["Sr", "4g", 0, 0.2434, 0], ["Sr", "4i", 0.3743, 0, 0.2005], ["Sr", "8j", 0.1939, 0.1324, 0.5824], ["Pd", "4h", 0, 0.3133, 0.5], ["In", "2a", 0, 0, 0]], "relaxed_in": "r²SCAN", "before_relaxation": {"source": "a calculated one from the Alexandria database", "space_group": "C2/m", "cell": {"a": 9.836, "b": 14.488, "c": 6.218, "beta": 103.72}, "sites": [["Sr", "4g", 0, 0.2426, 0], ["Sr", "4i", 0.3764, 0, 0.1999], ["Sr", "8j", 0.1961, 0.1322, 0.5833], ["Pd", "4h", 0, 0.3134, 0.5], ["In", "2a", 0, 0, 0]]}}, "values": {"formation_energy_eV_per_atom": -0.297, "energy_above_hull_meV_per_atom": 91, "cohesive_energy_eV_per_atom": 2.57, "band_gap_eV": 0.0, "states_at_fermi_level_per_eV_per_atom": 0.8, "unenhanced_sommerfeld_coefficient_mJ_per_K2_per_mol_of_atoms": 1.88, "density_g_per_cm3": 4.01, "volume_Å3_per_atom": 38.72, "magnetic_order": "none", "dimensions_of_bonding": 3, "is_polar": false, "nearest_neighbours_Å": {"Sr–Pd": 3.21, "Sr–In": 3.52}, "neighbours": {"Sr1": "2 Pd at 3.23 Å, 1 In at 3.52 Å and 8 Sr at 3.89 to 4.18 Å", "Sr2": "2 Pd at 3.34 Å, 1 In at 3.61 Å and 8 Sr at 3.78 to 4.25 Å", "Sr3": "2 Pd at 3.21 and 3.27 Å (109° apart), 8 Sr at 3.73 to 4.25 Å and 2 In at 4.02 and 4.11 Å", "Pd": "8 Sr at 3.21 to 3.34 Å [square antiprism]", "In": "12 Sr at 3.52 to 4.11 Å [cuboctahedron]"}, "lowest_mixture_of_other_formulas": [{"formula": "Sr5Pd2In", "space_group": "I4/mcm", "share_of_atoms": 0.499, "formation_energy_eV_per_atom": -0.525, "structure_is_from": "Alexandria"}, {"formula": "Sr6Pd", "space_group": "Pnma", "share_of_atoms": 0.4, "formation_energy_eV_per_atom": -0.217, "structure_is_from": "Alexandria"}, {"formula": "Sr28In11", "space_group": "Imm2", "share_of_atoms": 0.101, "formation_energy_eV_per_atom": -0.388, "structure_is_from": "the Materials Project"}], "energy_above_that_mixture_meV_per_atom": 91}, "notes_on_the_results": {"notes": ["No moments survive from a start with parallel spins."]}, "run_times": {"relaxation_and_ground_state": ["The learned potential PET-MAD, first guess at the structure, which DFT may not use (11 atoms): 10 s on 4 vCPUs (Intel Xeon).", "r²SCAN single point, 2 runs (11 atoms): 18 s (80 k-points, light settings) and 34 s (24 k-points, spin-polarised) on 4 vCPUs (AMD EPYC).", "r²SCAN single point (11 atoms, 80 k-points, spin-polarised, light settings): 16 s on 16 vCPUs (AMD EPYC).", "r²SCAN relaxation, 2 runs (11 atoms): 14 s (96 k-points, 5 steps) and 16 s (216 k-points, 2 steps) on 16 vCPUs (AMD EPYC).", "r²SCAN single point with band energies (11 atoms, 135 k-points, bands at 180 k-points): 19 s on 16 vCPUs (AMD EPYC).", "Together these used 21 vCPU-minutes."]}}